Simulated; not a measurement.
{"formula": "Sc6Pd5Sb", "space_group": "Cmmm", "property": "electric field gradients and quadrupole couplings", "method": {"name": "r²SCAN", "program": "our DFT code", "known_error": "In our tests on 74 crystals, 83 quadrupole couplings of various elements lay typically 10% from the measured ones, and within 25% four times in five, though small ones can be far off."}, "notes": ["The gradients are for atoms at rest. Vzz is the tensor's principal value of largest size. A coupling is the size of eQVzz/h, for the isotope's tabulated quadrupole moment Q (Stone, IAEA, INDC(NDS)-0833, 2021). A site's number counts its element's sites in the structure's order.", "Spin–orbit coupling is left out, which can move the gradients at and beside Sb. In our tests it moved some heavy elements' by next to nothing, and Bi's in Bi₂Se₃ by over half."], "caution": "Some of these results are doubtful; see the notes after them.", "values": {"sites": {"Sc1": {"Vzz_1e21_V_per_m2": 0.64, "asymmetry": 0.7, "isotope": "45Sc", "quadrupole_coupling_size_MHz": 3.4, "highest_NQR_line_MHz": 0.691}, "Sc2": {"Vzz_1e21_V_per_m2": 1.19, "asymmetry": 0.37, "isotope": "45Sc", "quadrupole_coupling_size_MHz": 6.34, "highest_NQR_line_MHz": 1.34}, "Pd1": {"Vzz_1e21_V_per_m2": -3.26, "asymmetry": 0.26, "isotope": "105Pd", "quadrupole_coupling_size_MHz": 52.0, "highest_NQR_line_MHz": 15.4}, "Pd2": {"Vzz_1e21_V_per_m2": null}, "Pd3": {"Vzz_1e21_V_per_m2": null}, "Sb": {"Vzz_1e21_V_per_m2": 2.17, "asymmetry": 0.95, "Vzz_axis": "along b", "isotope": "121Sb", "quadrupole_coupling_size_MHz": 28.5, "highest_NQR_line_MHz": 7.6}}}, "structure": {"cell": {"a": 4.718, "b": 14.282, "c": 6.666}, "sites": [["Sc", "4k", 0, 0, 0.238], ["Sc", "8n", 0, 0.3278, 0.2428], ["Pd", "2b", 0.5, 0, 0], ["Pd", "4i", 0, 0.1613, 0], ["Pd", "4j", 0, 0.1736, 0.5], ["Sb", "2c", 0.5, 0, 0.5]], "relaxed_in": "r²SCAN", "starting_structure": "a calculated one from the Alexandria database"}, "ground_state": {"method": "r²SCAN", "program": "our DFT code", "energy_above_hull_meV_per_atom": 57, "magnetic_order": "none"}, "notes_on_the_results": {"notes": ["In 10²¹ V/m², Vzz comes out as −0.69 (asymmetry 0.73) at Pd2 and +1.18 (asymmetry 0.84) at Pd3. That isn't given as a value, since it changes much with the k-points.", "By Löwdin's projections, Sb's p orbital along the axis of Vzz holds 1.35 electrons, and the two across it 1.35 each on average. These counts move charge from anions to cations, so they compare only between sites with like neighbours, and to about 0.03 electron. In our tests an imbalance of under 0.2 electron followed the gradient poorly.", "The gradient at Pd1 is what is left of large parts that cancel. In our repeats of gradients over 0.3 × 10²¹ V/m² that passed our other checks, our DFT code's and VASP's sizes differed by over a quarter at 3 of 36 sites of Pd and 12 of 55 of Pt.", "At Sc1, Sc2 and Pd1, a coarser mesh of k-points may change the gradient by up to a quarter, or by 0.04 × 10²¹ V/m² where it is small.", "Where the asymmetry is near 1, Vzz's sign and axis say little."]}, "run_times": {"this_property": ["Our DFT code, r²SCAN single point with electric field gradients (12 atoms, 900 k-points): 19 s on 16 vCPUs (Intel Xeon).", "Our DFT code, r²SCAN single point with electric field gradients (12 atoms, 384 k-points): 30 s on 4 vCPUs (Intel Xeon).", "Our DFT code, r²SCAN single point (12 atoms, 384 k-points): 63 s on 4 vCPUs (Intel Xeon).", "Together these used 11 vCPU-minutes."]}}